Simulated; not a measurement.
{"formula": "NaBaPdH3", "space_group": "P6_3/mmc", "property": "Raman spectrum", "method": {"name": "harmonic modes at Γ, from force constants, Born charges and Raman tensors by perturbation theory in r²SCAN, with Placzek's formula for a powder's areas at 532 nm and 300 K, off resonance", "program": "The DFT code, with our own scripts for the modes, their symmetries and their areas", "known_error": "In our tests on 40 insulators, half of 110 measured Raman lines were met within 1.4%, and nine in ten within 7%; the line of largest area was the one that is measured strongest in 8 of 10 crystals (whose spectra we took from memory), and no efficiency was set against a measured one."}, "notes": ["Strongest means of largest area. Widths aren't calculated, and a narrow line may stand taller.", "Only a few kinds of bond are examined in naming a mode's motion, so it may also stretch others.", "The remaining notes are on the crystal's structure and ground state.", "The gap in r²SCAN is typically 20 to 30% too narrow, by our tests."], "caution": "Some of these results are doubtful; see the notes after them.", "structure": {"cell": {"a": 6.066, "c": 6.055}, "sites": [["Na", "2a", 0, 0, 0], ["Ba", "2c", "1/3", "2/3", 0.25], ["Pd", "2d", "1/3", "2/3", 0.75], ["H", "6h", 0.8312, 0.6624, 0.25]], "relaxed_in": "r²SCAN", "starting_structure": "a measured one from the Crystallography Open Database"}, "values": {"lines_allowed_by_symmetry": 6, "strongest_line_cm-1": 1564, "strongest_line_percent_of_area": 56, "strongest_line_efficiency_1e-9_per_cm_per_sr": 540, "total_efficiency_1e-9_per_cm_per_sr": 970, "lines": [{"frequency_cm-1": 61, "symmetry": "E2g", "area_percent_of_strongest": 29, "kinetic_energy_and_motion": "Pd 69%, Ba 31%; shifts PdH₃ groups"}, {"frequency_cm-1": 97, "symmetry": "E2g", "area_percent_of_strongest": 46, "kinetic_energy_and_motion": "Ba 69%, Pd 30%"}, {"frequency_cm-1": 303, "symmetry": "E2g", "area_percent_of_strongest": "<1", "kinetic_energy_and_motion": "H 100%; bends PdH₃ groups"}, {"frequency_cm-1": 446, "symmetry": "E1g", "area_percent_of_strongest": "<1", "kinetic_energy_and_motion": "H 100%; turns PdH₃ groups"}, {"frequency_cm-1": 1397, "symmetry": "E2g", "area_percent_of_strongest": 2, "kinetic_energy_and_motion": "H 99%; stretches Pd–H antisymmetrically"}, {"frequency_cm-1": 1564, "symmetry": "A1g", "area_percent_of_strongest": 100, "kinetic_energy_and_motion": "H 100%; stretches Pd–H symmetrically"}], "optical_modes_by_where_symmetry_allows_them": {"Raman": "A1g + E1g + 4E2g", "infrared": "3A2u + 4E1u", "neither Raman nor infrared": "A2g + 3B1g + B1u + 2B2u + 2E2u"}, "mean_electronic_permittivity": 5.51}, "ground_state": {"method": "r²SCAN", "program": "dft", "energy_above_hull_meV_per_atom": 0, "magnetic_order": "none"}, "notes_on_the_results": {"notes": ["In the vibration at 1564 cm⁻¹, with the largest move of an atom taken as 0.1 Å, the first-order changes of length include +0.10 Å for Pd–H (1.73 Å long).", "With a least direct gap of only 2.21 eV in r²SCAN, the Raman strengths are rough, and in our test a gap of 1.2 eV gave ZnO the wrong strongest line. They grow fast as a gap narrows, so any error in the gap shows in them, and a laser of 2.33 eV that is near the real gap, or above it, gives other strengths, by resonance.", "In its harmonic spectrum, by frozen waves, a mode at Γ or on the zone's boundary is too soft, beside the calculation's noise, to be sure of its frequency or that it's real."]}, "run_times": {"this_property": ["r²SCAN DFPT Γ-point phonons, permittivity and Born charges with their ground state (12 atoms, 5×5×5 k-mesh, further k-points of its own for the field's response): 29 s on 16 vCPUs (Intel Xeon).", "r²SCAN DFPT Γ-point phonons with their ground state (12 atoms, 7×7×7 k-mesh): 37 s on 16 vCPUs (Intel Xeon).", "r²SCAN DFPT Raman tensors and χ⁽²⁾ with their ground state (12 atoms, 4×4×4 k-mesh, 7×7×7 k-mesh for the density and further k-points of its own for the field's response): 1.9 min on 16 vCPUs (Intel Xeon).", "Together these used 47 vCPU-minutes."]}}